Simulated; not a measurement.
{"formula": "Tl2PbHfS4", "space_group": "C2/c", "property": "Bader charges", "method": {"name": "r²SCAN+rVV10, with Bader's analysis of the density", "program": "our DFT code", "known_error": "In our tests on over 100 crystals, our DFT code's and VASP's mean charges of an element differed by 0.01 e in the median, and by about 0.3 e at most, in perchlorates, where our DFT code's match a calculation with all the electrons."}, "notes": ["Sites are numbered by element in the order of the structure's list, and are given only where an element's atoms differ by 0.05 e or more.", "A Bader charge is not an oxidation state: in a salt it's usually smaller, and in an alloy it also counts how the atoms share the space.", "Our own script averages the atoms' charges, and gives any maximum of the density on a bond between two like atoms of a non-metal or metalloid to those atoms.", "The values leave out spin–orbit coupling.", "The remaining notes are on the crystal's structure and ground state.", "Without spin–orbit coupling, the gap in r²SCAN+rVV10 of a compound of Pb, Bi or Po can be far wider than the real one, as it is in PbTe and Bi₂Te₃.", "With spin–orbit coupling a gap in r²SCAN+rVV10 is usually too narrow, so it needn't be nearer the real one than the gap without."], "values": {"mean_charges_e": {"Tl": 0.61, "Pb": 1.08, "Hf": 2.23, "S": -1.13}, "charges_of_unlike_sites_e": {"S1": -1.17, "S2": -1.1}, "mean_basin_volumes_Å3": {"Tl": 28.9, "Pb": 23.8, "Hf": 12.6, "S": 26.9}}, "structure": {"cell": {"a": 15.463, "b": 8.229, "c": 6.722, "beta": 109.24}, "sites": [["Tl", "8f", 0.2491, 0.1257, 0.2307], ["Pb", "4e", 0, 0.8769, 0.25], ["Hf", "4e", 0, 0.3791, 0.25], ["S", "8f", 0.0958, 0.3976, 0.0029], ["S", "8f", 0.1068, 0.1639, 0.4635]], "relaxed_in": "r²SCAN+rVV10", "starting_structure": "a measured one from the Crystallography Open Database"}, "ground_state": {"method": "r²SCAN+rVV10", "program": "our DFT code", "energy_above_hull_meV_per_atom": 0, "magnetic_order": "none"}, "run_times": {"this_property": ["Our DFT code, r²SCAN+rVV10 single point with Bader charges (16 atoms, 120 k-points): 16 s on 16 vCPUs (AMD EPYC)."]}}